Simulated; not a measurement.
{"formula": "SbS2", "space_group": "C2/m", "property": "point defect", "of": {"defect": "S vacancy", "site": ["S", "4i", 0.4187, 0, 0.4486]}, "method": {"name": "HSE06 supercell at one k-point, with the atoms held where r²SCAN+rVV10 left them after a search in PBEsol, and corrected for its size", "program": "VASP 6.6.1, with our DFT code for the band gap and the permittivities, and pydefect 0.10.1 for the correction", "known_error": "Seven anion vacancies' levels were 0.5 eV from measured ones on average."}, "notes": ["The remaining notes are on the crystal's structure and ground state.", "The gap in r²SCAN+rVV10 is typically 20 to 30% too narrow, by our tests."], "structure": {"cell": {"a": 15.302, "b": 3.91, "c": 11.586, "beta": 124.03}, "sites": [["Sb", "4i", 0.1174, 0, 0.4148], ["Sb", "4i", 0.1868, 0, 0.0783], ["S", "4i", 0.168, 0, 0.8527], ["S", "4i", 0.2874, 0, 0.6442], ["S", "4i", 0.4187, 0, 0.4486], ["S", "4i", 0.4686, 0, 0.0597]], "relaxed_in": "r²SCAN+rVV10", "starting_structure": "a calculated one from the Open Quantum Materials Database"}, "values": {"host_band_gap_eV": 1.72, "stable_charges": [0, -2], "transition_levels": [{"charges": "0/-2", "above_valence_band_eV": 1.23, "below_conduction_band_eV": 0.49}]}, "ground_state": {"method": "r²SCAN+rVV10", "program": "our DFT code", "energy_above_hull_meV_per_atom": 7, "magnetic_order": "none"}, "notes_on_the_results": {"notes": ["Charges from +2 to −2 were calculated, in a supercell of 48 atoms whose images lie 9.6 Å apart. There, at one mean-value k-point, away from Γ, VASP relaxed ten defect structures with PBEsol, and then, with r²SCAN+rVV10, the best at each charge that the defect held. A relaxation stops, often at its first step in the second functional, once it is predicted to gain under 4 meV more in the first or 8 meV in the second, and that gain is counted. One that runs out of steps may have up to 50 meV left. The size correction (after Kumagai and Oba) uses a static permittivity taken as 9 to over 200 by axis. In our DFT code's perturbation theory with r²SCAN a polar vibration is too near zero in frequency to fix the permittivity, and that vibration is taken as real and very soft. Of three sites it is on the one that is lowest at a charge of 0, by 0.14 and 0.89 eV in PBEsol. Its other charges were started only there, and on another site its levels may differ. Of the four sites that S has, only three were calculated.", "VASP then ran HSE06 on three of the defect's structures and on the perfect cell, with the atoms held. Those are the states that were stable in r²SCAN or might become so, and the hybrid hasn't tested any other charge. The valence-band top is the perfect cell's highest level, moved by r²SCAN's step from its k-point to the true top, and the gap of 1.7 eV is HSE06's by our DFT code. These values leave out spin–orbit coupling, which narrows the ground state's gap by 0.03 eV.", "As the Fermi level rises through the gap, the defect's charge goes from 0 to −2. (0/−2) lies 1.23 eV above the valence-band top and 0.49 eV below the conduction-band bottom. It takes more than one electron at once (negative U), and there the charge −1 lies 0.24 eV higher. No positive state was found to be stable in the gap.", "Counting from the valence-band top, the study from r²SCAN+rVV10's energies, in the same gap, has (0/−2) at 1.16 eV.", "At a charge of 0, its nearest S (at first 2.07 Å away) moves about 0.2 Å inwards. At a charge of −2, its nearest S (at first 2.07 Å away) moves about 0.25 Å inwards, and two Sb have formed a bond of 3.01 Å."]}, "run_times": {"this_property": ["Our DFT code, r²SCAN single point, 2 runs (12 atoms): 7 s (36 k-points) and 11 s (144 k-points) on 4 vCPUs (AMD EPYC).", "Our DFT code, r²SCAN single point with band energies (12 atoms, 36 k-points, bands at 99 k-points): 7 s on 16 vCPUs (AMD EPYC).", "Our DFT code, r²SCAN single point with band energies, 3 runs (12 atoms, 36 k-points): from 12 s (bands at 29 k-points) to 15 s (bands at 49 k-points) on 4 vCPUs (AMD EPYC), summing to 41 s.", "Our DFT code, HSE06 single point with band energies (12 atoms, 54 k-points, bands at 5 k-points): 75 s on 16 vCPUs (AMD EPYC).", "Our DFT code, r²SCAN single point with band energies (12 atoms, 81 k-points, bands at 4 k-points): 8 s on 4 vCPUs (AMD EPYC).", "Our DFT code, r²SCAN DFPT Γ-point phonons, permittivity and Born charges with their ground state (12 atoms, 54 k-points, further k-points of its own for the field's response): 2.3 min on 4 vCPUs (AMD EPYC).", "Our DFT code, r²SCAN DFPT Γ-point phonons with their ground state (12 atoms, 216 k-points): 6 s on one H100 GPU.", "pydefect, finite-size charge corrections, 11 runs: 2 to 4 s each on 4 vCPUs, summing to 33 s.", "Its runs, timed or not, include those on the perfect crystal, and the semilocal search for the defect's structures."]}}